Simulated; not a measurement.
{"formula": "EuGaGe", "space_group": "P6_3/mmc", "property": "magnetic ordering temperature, exchange couplings and magnons", "method": {"name": "r²SCAN+U (U = 5.4 eV on Eu) linear response, with a classical Monte Carlo", "program": "The DFT code and UppASD 6.0.2"}, "notes": ["These values belong to the calculated collinear order, which may well not be the real one, and another order would have others.", "The spins are turned slightly, with all the electrons free to relax, and the energy is mapped on E = −Σ J e·e over pairs of unit vectors, so a positive J favours parallel spins.", "The model leaves out anisotropy, which can hold a collinear order against a small gain.", "The Curie–Weiss temperature is much rougher than an ordering temperature, and can have the wrong sign where couplings compete.", "A coupling's neighbours are the number of such pairs that an atom of its first site has, on average.", "An element's sites are numbered as they come in the structure.", "The remaining notes are on the crystal's structure and ground state.", "r²SCAN puts Eu's filled 4f levels too high, which narrows the gap of a compound of divalent Eu or closes it, and its volume can be 5% too small.", "r²SCAN can choose the wrong magnetic order in a metal."], "caution": "Some of these results are doubtful; see the notes after them.", "structure": {"cell": {"a": 4.211, "c": 18.086}, "sites": [["Eu", "2a", 0, 0, 0], ["Eu", "2b", 0, 0, 0.25], ["Ga", "4f", "1/3", "2/3", 0.1451], ["Ge", "4f", "1/3", "2/3", 0.611]], "relaxed_in": "r²SCAN", "starting_structure": "a measured one from the Crystallography Open Database"}, "values": {"neel_temperature_K": null, "mean_field_temperature_K": null, "curie_weiss_temperature_K": -2.8, "model_keeps_the_order": false, "magnon_bandwidth_meV": null, "mean_spins_with_what_they_induce_μB": {"Eu1": 7.23, "Eu2": 7.13}, "chief_couplings": [{"pair": "Eu1–Eu1", "distance_Å": 4.21, "neighbours": 6, "spins": "67% opposed", "J_meV": 0.94}, {"pair": "Eu1–Eu1", "distance_Å": 7.29, "neighbours": 6, "spins": "67% opposed", "J_meV": 0.41}, {"pair": "Eu1–Eu1", "distance_Å": 8.42, "neighbours": 6, "spins": "parallel", "J_meV": 0.46}, {"pair": "Eu2–Eu2", "distance_Å": 4.21, "neighbours": 6, "spins": "67% opposed", "J_meV": -2.72}, {"pair": "Eu1–Eu2", "distance_Å": 4.52, "neighbours": 2, "spins": "parallel", "J_meV": 0.46}, {"pair": "Eu1–Eu2", "distance_Å": 6.18, "neighbours": 12, "spins": "67% opposed", "J_meV": -0.16}, {"pair": "Eu1–Eu2", "distance_Å": 8.58, "neighbours": 6, "spins": "67% opposed", "J_meV": -0.6}, {"pair": "Eu1–Eu2", "distance_Å": 8.58, "neighbours": 6, "spins": "67% opposed", "J_meV": 0.26}]}, "ground_state": {"method": "r²SCAN", "program": "dft", "energy_above_hull_meV_per_atom": 0, "magnetic_order": "antiferromagnetic", "kind_of_order_is_decided_in_this_method": null}, "notes_on_the_results": {"notes": ["Europium's couplings are weak, so they can be sensitive to the PAW data, to the U, and to the orbitals on which that acts, which here are orthogonalised pseudo-atomic ones.", "In this calculation it is a metal.", "All of one atom's couplings add up to: Eu1 −0.52, Eu2 +9.83 meV. In such a sum each counts as positive where it favours this order. The model fades them out between 12 and 24 Å, and each sum is of the faded ones, though the chief couplings are given whole. In the model, parallel spins lie 2.8 meV per spin above this order, with the structure held.", "Cooled in UppASD, the model ends in a spiral or canted state, 3.8 meV per spin below this order. That gain is 61.8% of the cooled state's energy. In that state the Eu2–Eu2 pairs at 4.21 Å that are parallel in this order have a mean cosine of −0.65, and the Eu1–Eu1 pairs at 4.21 Å that are opposed in this order have a mean cosine of +0.99.", "In a classical Monte Carlo (UppASD) the cooled state orders at 49 K, against 58 K in mean field. Since that state isn't the collinear order that was calculated, neither of its temperatures is given as a value. Couplings from small turns may not hold so far from the calculated order, so they suggest only that turning some spins would lower it.", "The response is on a k-mesh of 216 points, with a smearing of 0.1 eV.", "A metal's distant couplings converge slowly. In our test on 142 metals of up to 16 atoms, by the force theorem, a k-mesh 1.5 times as fine, with the couplings faded out by 36 Å, changed the mean-field temperature by a median 1%. It changed those stiffnesses and magnon speeds that we would give as values by a median 3%, and one in ten by over 14%, and it reversed the order's stability against small turns in 9 of the metals.", "The remaining notes are on the crystal's structure and ground state.", "Whether the kind of order is decided isn't given, since it didn't pass our checks.", "Learned potentials relaxed some other structures of this formula and put them higher, and DFT didn't calculate them, so one may still be lower."]}, "run_times": {"this_property": ["r²SCAN+U single point (24 atoms, 30 k-points, spin-polarised, light settings): 12 s on 16 vCPUs (AMD EPYC).", "r²SCAN+U single point with exchange couplings (24 atoms, 216 k-points, spin-polarised): 41 min on 60 vCPUs (Intel Xeon).", "UppASD, classical Heisenberg Monte Carlo temperature scan with the model's ground state (8 spins and 3,448 couplings per cell, supercells of some thousands of spins): 10 min on 2 vCPUs (AMD EPYC).", "Together these used 41 vCPU-hours."]}}